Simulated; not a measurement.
{"formula": "Ti4W2C3As3", "space_group": "C2/c", "property": "plasma frequency and Fermi velocity", "method": {"name": "r²SCAN", "program": "The DFT code and BoltzTraP2 26.3.1", "known_error": "In our tests on 28 metals, its plasma frequencies missed the measured ones by 13% in the median and were mostly too high, most of all in the magnets Fe and FeSn, at 1.7 and 2.6 times the measured."}, "notes": ["BoltzTraP2 interpolated the bands from 1392 irreducible k-points. The sums over the Fermi surface are at 300 K, without spin–orbit coupling. The plasma frequency is Drude's, unscreened. All electrons are taken to have one mean free path λ, which isn't calculated. Correlations that make electrons heavier are left out."], "structure": {"cell": {"a": 9.697, "b": 5.612, "c": 12.084, "beta": 105.49}, "sites": [["Ti", "8f", 0.1159, 0.0796, 0.0974], ["Ti", "8f", 0.2157, 0.0855, 0.4025], ["W", "8f", 0.0577, 0.4138, 0.9127], ["C", "4c", 0.25, 0.25, 0], ["C", "8f", 0.0844, 0.2462, 0.4999], ["As", "4e", 0, 0.9128, 0.25], ["As", "8f", 0.1652, 0.4183, 0.2505]], "relaxed_in": "r²SCAN", "starting_structure": "a calculated one from the Open Quantum Materials Database"}, "values": {"plasma_frequency_eV": 2.64, "rms_fermi_velocity_1e5_m_per_s": 3.45, "resistivity_times_mean_free_path_1e-16_ohm_m2": 26.9, "lowest_plasma_frequency_eV": 2.4, "highest_plasma_frequency_eV": 2.83, "resistivity_times_mean_free_path_along_best_axis_1e-16_ohm_m2": 24.5, "resistivity_times_mean_free_path_along_worst_axis_1e-16_ohm_m2": 30.6}, "ground_state": {"method": "r²SCAN", "program": "dft", "energy_above_hull_meV_per_atom": 8, "magnetic_order": "none"}, "notes_on_the_results": {"notes": ["The plasma frequency is 2.83 eV normal to the bc plane, 2.68 along b and 2.40 along c, with a root mean square of 2.64. On their own k-mesh, these sums have 0.30 states per eV and atom at the Fermi level.", "The resistivity times λ is 24.5 × 10⁻¹⁶ Ω m² at 7° from the normal to the bc plane, 26.3 along b and 30.6 at 7° from c, with a harmonic mean of 26.9."]}, "run_times": {"this_property": ["r²SCAN single point with band energies, 8 runs (24 atoms, 144 k-points): from 26 s (bands at 86 k-points) to 2.1 min (bands at 320 k-points) on 16 vCPUs, summing to 8.1 min.", "BoltzTraP2, band interpolation and Boltzmann transport, 4 runs (24 atoms): from 2 s (11 bands, 86 irreducible k-points) to 10 s (11 bands, 1,392 irreducible k-points) on 4 vCPUs (AMD EPYC), summing to 17 s.", "Together these used 2.2 vCPU-hours."]}}